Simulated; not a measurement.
{"formula": "BaTl4", "space_group": "C2/m", "property": "relaxed structure and formation energy", "method": {"name": "r²SCAN", "program": "our DFT code", "known_error": "On alloys and other crystals with few anions or none in our tests, it missed measured formation enthalpies by 0.05 eV per atom and volumes by 1.5% on average. Its competing phases and elements may have used one too. Put on one zero, their energies agreed within 0.13 meV per atom in nine of ten, but about one magnetic run in fifty ended in another state."}, "notes": ["The values with spin–orbit coupling rest on a further run, with no atom moved. All the others leave it out. In our tests on six compounds, our DFT code and VASP differed by 0.01 eV per atom on average in the coupling's effect on the formation energy.", "The hull is built from a list of measured and predicted phases of these elements, in the same method. Most of those were relaxed by a learned potential and then loosely by DFT, which in a few left the potential's cell as it was.", "Without spin–orbit coupling, which lowers free atoms of Tl, Pb, Bi and Po, the cohesive energy is too high.", "The states at the Fermi level are averaged over about 0.1 eV.", "A label such as Tl1 counts that element's sites, in the structure's order.", "The formation energy is relative to bcc Ba and hcp Tl."], "caution": "Some of these results are doubtful; see the notes after them.", "values": {"formation_energy_eV_per_atom": -0.32, "energy_above_hull_meV_per_atom": 3, "cohesive_energy_eV_per_atom": 2.39, "band_gap_eV": 0.0, "states_at_fermi_level_per_eV_per_atom": 0.4, "unenhanced_sommerfeld_coefficient_mJ_per_K2_per_mol_of_atoms": 0.95, "density_g_per_cm3": 9.81, "volume_Å3_per_atom": 32.33, "magnetic_order": "none", "formation_energy_with_spin_orbit_eV_per_atom": -0.36, "band_gap_with_spin_orbit_eV": 0.0, "states_at_fermi_level_with_spin_orbit_per_eV_per_atom": 0.33, "dimensions_of_bonding": 3, "is_polar": false, "nearest_neighbours_Å": {"Tl–Tl": 3.05, "Ba–Tl": 3.65}, "neighbours": {"Ba": "16 Tl at 3.65 to 4.20 Å", "Tl1": "6 Tl (3 at 3.12, 1 at 3.26 and 2 at 3.59 Å) and 4 Ba (1 at 3.73, 2 at 3.74 and 1 at 3.86 Å)", "Tl2": "5 Tl at 3.12 to 3.56 Å and 3 Ba (1 at 3.65 and 2 at 3.71 Å)", "Tl3": "5 Tl at 3.05 to 3.26 Å and 5 Ba (2 at 3.69, 1 at 3.86 and 2 at 4.13 Å)", "Tl4": "7 Tl at 3.14 to 3.59 Å and 4 Ba (2 at 3.99, 1 at 4.13 and 1 at 4.20 Å) [2 more Tl at 4.04 Å]"}, "lowest_mixture_of_other_formulas": [{"formula": "Ba3Tl11", "space_group": "Immm", "share_of_atoms": 0.933, "formation_energy_eV_per_atom": -0.346, "structure_is_from": "Alexandria"}, {"formula": "Tl", "share_of_atoms": 0.067}], "energy_above_that_mixture_meV_per_atom": 3}, "measured": ["Measured at an unlisted temperature: a = 12.408 Å, b = 5.351 Å, c = 10.383 Å and β = 116.00° (Dai et al., Inorganic Chemistry, 2010; COD 4324118). The relaxed volume is 4.4% larger. In the measured cell, the relaxed fractional coordinates put every atom within 0.03 Å of its measured place.", "Measured: volume 30.98 Å³/atom (293 K, diffraction)."], "structure": {"cell": {"a": 12.566, "b": 5.415, "c": 10.564, "beta": 115.9}, "sites": [["Ba", "4i", 0.1802, 0, 0.2107], ["Tl", "4i", 0.1277, 0, 0.822], ["Tl", "4i", 0.1535, 0, 0.5413], ["Tl", "4i", 0.4046, 0, 0.0522], ["Tl", "4i", 0.4484, 0, 0.6151]], "relaxed_in": "r²SCAN", "before_relaxation": {"source": "a measured one from the Crystallography Open Database", "space_group": "C2/m", "cell": {"a": 12.408, "b": 5.351, "c": 10.383, "beta": 116}, "sites": [["Ba", "4i", 0.1816, 0, 0.2127], ["Tl", "4i", 0.1251, 0, 0.8212], ["Tl", "4i", 0.1515, 0, 0.5416], ["Tl", "4i", 0.4045, 0, 0.0509], ["Tl", "4i", 0.4483, 0, 0.6151]]}}, "notes_on_the_results": {"notes": ["DFT reaches this structure both by itself and after a learned potential has taken the relaxation's first steps. No distortion of lower symmetry was looked for, except any that an order of spins or orbitals brings, so the crystal may be unstable against one.", "Learned potentials relaxed some other structures of this formula and put them higher, and DFT didn't calculate them, so one may still be lower.", "No moments survive from a start with parallel spins."]}, "run_times": {"relaxation_and_ground_state": ["Our DFT code, r²SCAN single point, 3 runs (10 atoms): from 9 s (108 k-points, light settings) to 14 s (30 k-points, spin-polarised) on 4 vCPUs (AMD EPYC), summing to 36 s.", "Our DFT code, r²SCAN single point, 2 runs (10 atoms): 8 s (108 k-points, spin-polarised, light settings) and 11 s (288 k-points) on 16 vCPUs (AMD EPYC).", "Our DFT code, r²SCAN relaxation, 3 runs (10 atoms): from 14 s (120 k-points, 6 steps) to 15 s (120 k-points, 7 steps) on 16 vCPUs (AMD EPYC), summing to 43 s.", "Our DFT code, r²SCAN single point with band energies (10 atoms, 144 k-points, bands at 222 k-points): 21 s on 16 vCPUs (AMD EPYC).", "Our DFT code, r²SCAN single point with density of states (10 atoms, 81 k-points, 648-point k-mesh for the density of states): 19 s on 16 vCPUs (AMD EPYC).", "Our DFT code, r²SCAN+SOC single point with density of states (10 atoms, 81 k-points, 648-point k-mesh for the density of states): 51 s on 16 vCPUs (AMD EPYC).", "Together these used 43 vCPU-minutes."]}}